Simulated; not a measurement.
{"formula": "Ni6Zn5In", "space_group": "Immm", "property": "optical response and colour of a metal", "method": {"name": "r²SCAN", "program": "dft", "known_error": "In our tests on 21 metals, its reflectance near 633 nm missed the measured one by 4 percentage points in the median, but by 19 to 28 in copper, TiN and AuAl₂, and in an earlier test by 38 in VN."}, "notes": ["The spectrum is that of independent particles, without local fields or spin–orbit coupling. The free electrons' damping isn't calculated, but taken as 0.1 eV. The transitions between bands are smeared by 0.1 eV, and their lifetimes, which would smooth peaks and dips, are left out.", "A reflectance is a flat surface's at normal incidence, and the colour is that of its mirror reflection in daylight. They and ε are means over polarisations. The film is free-standing and has that mean ε, and the sunlight is AM1.5G. The sphere is far smaller than the wavelength, and a value for a range is a mean over photon energy. The dip is the lowest clear local minimum from 390 to 750 nm, and its place is only rough.", "The lowest plasmon is taken as the first energy at which ε₁ rises through zero with an ε₂ under 2, or under 5 if that zero is sharp. The strongest peak of energy loss can lie far higher. Over 8 eV ε₁ often grazes zero, so the plasmon can be many eV wide, and another zero could have counted. Its energy hasn't been tested against measurement."], "values": {"unscreened_plasma_energy_of_free_electrons_eV": 6.1, "least_unscreened_plasma_energy_over_polarisations_eV": 5.14, "polarisation_of_plasmon_and_onset": "along b", "lowest_plasmon_eV": 13.42, "interband_onset_eV": null, "reflectance_percent": {"450 nm": 39, "550 nm": 54, "633 nm": 63, "650 nm": 64}, "permittivity_at_633_nm": {"ε1": -8.7, "ε2": 13}, "dip_in_reflectance": {"wavelength_nm": 400, "reflectance_percent": 30}, "interband_ε2": {"0.5 eV": 28, "0.75 eV": 25, "1 eV": 21, "1.25 eV": 21, "1.5 eV": 19, "2 eV": 11, "3 eV": 6.3, "5 eV": 6.4}, "plasmonic_quality_−ε1/ε2_at_633_nm": 0.69, "colour_CIELAB": {"L*": 79, "a*": 2, "b*": 17, "C*": 17}, "sunlight_absorbed_by_an_opaque_piece_percent": 38, "daylight_through_a_10_nm_film_percent": 39, "width_of_hyperbolic_range_eV": 0.0, "absorption_of_a_small_sphere_in_water_um2_per_um3": {"400 to 700 nm": 25, "700 to 1350 nm": 5.4}, "mean_interband_ε2_from_800_to_2500_nm": 23}, "structure": {"cell": {"a": 3.835, "b": 6.6, "c": 11.55}, "sites": [["Ni", "4g", 0, 0.2334, 0], ["Ni", "8l", 0, 0.2572, 0.3303], ["Zn", "2b", 0, 0.5, 0.5], ["Zn", "4i", 0, 0, 0.1693], ["Zn", "4j", 0.5, 0, 0.3301], ["In", "2c", 0.5, 0.5, 0]], "relaxed_in": "r²SCAN", "starting_structure": "a calculated one from the Alexandria database"}, "ground_state": {"method": "r²SCAN", "program": "dft", "energy_above_hull_meV_per_atom": 38, "magnetic_order": "none"}, "notes_on_the_results": {"notes": ["The free electrons' plasma energy is 6.10 eV (5.3 along a, 7.6 along b and 5.1 along c). The plasmon is given for light polarised along b, where the crystal conducts best. That polarisation's ε₁ first rises through zero at 2.99 eV, but with an ε₂ of 6.5 that is too damped to count as a plasmon. The lowest zero that is sharp, or has little loss, is the plasmon at 13.42 eV.", "Up to 8 eV, the mean ε₂ of the transitions between bands has local peaks of 19 at 4.0 eV and 7.9 at 5.6 eV. For light polarised along b, the ε₂ of the transitions between bands is already over 1 at 0.3 eV, the lowest energy that is looked at, so no onset is given. A clear window, in which it stays under 1 just above the plasmon, is looked for only where the plasmon lies under 5 eV.", "At 633 nm, by axis, ε is −6.5 + 13i along a, −13 + 13i along b and −6.7 + 12i along c. Depending on the polarisation, it reflects 59% along a, 71% along b and 59% along c, a contrast of 12 points.", "Between 0.5 and 5 eV, a small sphere of it in water absorbs with its most prominent peak at 2.77 eV, where its cross-section for each volume is 34 μm² per μm³ and ε is −2.8 + 6.8i for the polarisation that absorbs most. By 5 eV that cross-section has risen further, to 79. The sphere's plasmon needs ε₁ near −3.5 and a small ε₂.", "From 2.58 eV to 2.99 eV, ε₁ is negative for one polarisation and positive for another, and that is the widest of several such stretches. But to count as hyperbolic it has to be larger in size than ε₂ in both, and no such range is 0.05 eV wide. Within that stretch it comes nearest at 2.85 eV, where ε is 1.8 + 6.6i along a, −1.9 + 6.6i along b and 1.7 + 6.6i along c."]}, "run_times": {"this_property": ["r²SCAN single point with independent-particle optics (12 atoms, 480 k-points, 240-point k-mesh for the optics, 171 bands, k·p interpolation between the k-points): 1.8 min on 4 vCPUs (AMD EPYC)."]}}